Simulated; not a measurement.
{"material": "amorphous Hf₃₁Al₃₀La₂₀Ti₁₉ oxide", "family": "amorphous high-κ oxides", "design": {"base": "Hf", "second": "La", "second_percent": 20, "third": "Al", "third_percent": 30, "fourth": "Ti", "fourth_percent": 19, "nitrogen": 0}, "nominal_atomic_percent": {"Al": 10.91, "Hf": 11.27, "La": 7.27, "O": 63.64, "Ti": 6.91}, "method": "One cell of this glass, which learned potentials quenched from the melt and DFT then relaxed. One cell's values scatter about the glass's. Springs kept the hot anions from pairing. So fast a quench leaves more disorder than a real glass has, and the composition may really crystallise or unmix. VASP then calculated the cells in r²SCAN+rVV10 at one k-point, without spin. A cell counts as relaxed if no force is over 0.15 eV/Å. A learned potential proposes how the ions follow a strain or a field, and directions in which it slides are pinned. That can leave one cell's modulus a fifth too high. The moduli are Voigt's averages, an upper bound. Neighbours are counted within 1.32 times the cation's usual distance to its three nearest anions, and their means are over the cations. The mean bond length averages each kind of bond's median. The formation energy is from the elements' crystals and molecules, whose runs had their own cutoff and k-meshes, with no correction. The electrons' responses are plain r²SCAN's. The spectrum is of independent electrons on a finer mesh, with the empty bands raised by HSE06's shift. Tauc's line is fitted where α is 30,000 to 200,000 per cm, and no gap is given where it ends well below the cells' lowest transitions. The index is at 633 nm, from ε∞ in a finite field, with that spectrum's dispersion.", "check_against_measurements": {"summary": "Against measurements on dense films and bulk glasses of oxides and oxynitrides, this method's mean error, and its root-mean-square error in a change, were: density 1% low and 5% (45 cases); Young's modulus 18% low and 21% (29 cases); index 1% high and 3% (34 cases); dielectric constant κ 3% low and 37% (76 cases); Tauc gap 13% low and 23% (31 cases, and 1 with no value). Over amorphous materials of all sorts, they were 1% high and 2% for 50 bond lengths, and 1% high and 13% for 53 coordination numbers. No formation energy or thermal conductivity was compared.", "properties": {"density": {"bar": "met", "least_change_taken_as_resolved": "12%"}, "Young's modulus": {"bar": "missed, with an error in a change of 21% (23% among films), against a bar of 11% and 64% for predicting no change", "least_change_taken_as_resolved": "26%"}, "refractive index": {"bar": "missed, with an error in a change of 4.1% among films, against a bar of 3.5% and 19% for predicting no change", "least_change_taken_as_resolved": "7%"}, "dielectric constant κ": {"bar": "missed, with an error in a change of 37% (45% among films), against a bar of 15% and 90% for predicting no change", "least_change_taken_as_resolved": "57%"}, "Tauc gap": {"bar": "missed, with an error in a change of 23%, against a bar of 9% and 39% for predicting no change", "least_change_taken_as_resolved": "26%"}, "mean bond length": {"bar": "missed, with an error in a change of 2.7% among films, against a bar of 2% and 22% for predicting no change", "least_change_taken_as_resolved": "4%"}, "mean coordination number": {"bar": "missed, with an error in a change of 13% (15% among films), against a bar of 10% and 69% for predicting no change", "least_change_taken_as_resolved": "17%"}}}, "atoms_in_the_cell": {"Al": 11, "Hf": 11, "La": 7, "O": 63, "Ti": 7}, "density_g_per_cm3": 5.869, "youngs_modulus_gpa": 106.135, "mean_coordination": 5.75, "mean_bond_length_angstrom": 2.088, "formation_energy_ev_per_atom": -3.517, "bulk_modulus_gpa": 88.857, "shear_modulus_gpa": 40.792, "failures": [], "structure_from_the_learned_potential": {"cubic_cell_side_angstrom": 10.917, "positions_angstrom": {"Al": [[8.403, 2.682, 6.29], [0.215, 10.306, 3.008], [6.479, 5.047, 7.257], [5.81, 4.368, 10.323], [10.084, 7.816, 1.509], [2.495, 1.037, 3.044], [1.846, 3.83, 3.845], [7.757, 3.548, 1.255], [10.139, 8.688, 9.507], [2.566, 0.07, 0.19], [7.667, 2.3, 9.167]], "Hf": [[9.049, 5.078, 9.536], [6.917, 10.592, 6.894], [2.631, 4.643, 6.616], [6.262, 4.45, 4.325], [5.118, 2.46, 7.798], [7.764, 7.614, 7.38], [5.802, 1.313, 0.493], [2.626, 2.555, 9.701], [10.835, 2.121, 5.092], [2.056, 8.24, 0.914], [1.353, 5.399, 9.699]], "La": [[6.862, 6.748, 1.685], [1.935, 7.156, 4.125], [10.096, 1.286, 0.077], [4.553, 7.679, 9.361], [7.854, 10.257, 2.881], [3.6, 4.966, 1.624], [2.688, 0.062, 6.374]], "O": [[8.515, 8.484, 1.238], [4.39, 3.487, 9.588], [6.574, 6.07, 5.664], [1.404, 5.241, 2.489], [6.225, 8.124, 10.889], [9.307, 10.166, 9.95], [1.28, 8.868, 5.759], [9.692, 6.274, 2.309], [3.803, 1.277, 0.19], [10.592, 5.285, 0.0], [7.893, 1.51, 7.54], [6.464, 8.37, 3.396], [4.618, 4.334, 6.979], [0.527, 8.562, 2.464], [1.965, 10.714, 1.831], [6.869, 0.069, 4.882], [2.933, 5.023, 4.608], [1.394, 0.957, 10.162], [1.002, 0.723, 3.954], [9.27, 3.145, 9.265], [6.133, 6.551, 8.179], [5.931, 0.9, 2.526], [3.679, 0.361, 4.176], [8.744, 9.607, 6.952], [3.102, 9.411, 10.657], [9.884, 3.713, 6.314], [6.937, 3.604, 6.177], [6.706, 9.401, 8.621], [5.185, 0.844, 6.504], [6.949, 10.577, 0.511], [5.152, 2.828, 4.298], [2.589, 6.364, 8.068], [0.203, 0.409, 6.445], [5.841, 3.342, 0.943], [6.055, 1.364, 9.274], [7.756, 2.091, 0.084], [6.401, 8.661, 6.188], [9.941, 0.091, 1.962], [0.283, 8.7, 8.116], [1.755, 3.876, 8.365], [7.617, 4.946, 0.067], [8.32, 5.498, 7.625], [0.999, 5.993, 6.122], [2.503, 6.669, 10.716], [9.547, 3.309, 1.425], [7.515, 4.306, 2.857], [0.117, 8.081, 0.007], [2.682, 2.731, 2.742], [9.994, 9.768, 4.361], [0.077, 3.55, 3.648], [8.932, 1.764, 4.915], [5.061, 5.799, 0.051], [3.905, 7.805, 5.185], [6.683, 3.841, 8.771], [10.689, 5.819, 8.441], [3.203, 7.432, 2.231], [9.436, 7.19, 6.138], [3.28, 1.715, 7.955], [3.048, 9.069, 7.78], [1.794, 2.997, 5.598], [5.314, 5.922, 3.378], [1.974, 3.944, 0.057], [8.7, 7.643, 9.284]], "Ti": [[7.534, 9.252, 10.343], [10.15, 5.615, 6.669], [1.761, 7.944, 7.351], [5.607, 7.552, 4.799], [10.576, 4.725, 1.997], [10.403, 9.673, 6.121], [5.391, 1.065, 4.294]]}}, "structure_relaxed_by_dft": {"cubic_cell_side_angstrom": 10.899, "positions_angstrom": {"Al": [[8.364, 2.645, 6.254], [0.189, 10.26, 3.04], [6.461, 5.043, 7.256], [5.815, 4.375, 10.315], [10.079, 7.791, 1.509], [2.496, 0.993, 3.009], [1.837, 3.785, 3.822], [7.747, 3.54, 1.258], [10.144, 8.657, 9.483], [2.595, 0.087, 0.154], [7.67, 2.289, 9.142]], "Hf": [[9.023, 5.084, 9.499], [6.853, 10.564, 6.935], [2.618, 4.622, 6.582], [6.233, 4.426, 4.337], [5.131, 2.485, 7.773], [7.756, 7.607, 7.379], [5.807, 1.32, 0.495], [2.631, 2.59, 9.679], [10.778, 2.106, 5.046], [2.065, 8.289, 0.933], [1.357, 5.446, 9.668]], "La": [[6.87, 6.72, 1.725], [1.919, 7.117, 4.131], [10.086, 1.256, 0.058], [4.564, 7.687, 9.371], [7.837, 10.248, 2.91], [3.596, 4.994, 1.637], [2.633, 0.186, 6.338]], "O": [[8.512, 8.473, 1.249], [4.408, 3.491, 9.571], [6.565, 6.052, 5.66], [1.383, 5.228, 2.502], [6.227, 8.107, 0.015], [9.309, 10.131, 9.933], [1.28, 8.881, 5.732], [9.661, 6.249, 2.287], [3.816, 1.3, 0.159], [10.573, 5.293, 10.88], [7.887, 1.484, 7.516], [6.432, 8.35, 3.435], [4.618, 4.369, 6.976], [0.522, 8.537, 2.484], [1.985, 10.653, 1.788], [6.832, 0.035, 4.911], [2.947, 4.966, 4.569], [1.405, 0.977, 10.131], [1.024, 0.67, 3.957], [9.265, 3.146, 9.235], [6.143, 6.534, 8.194], [5.93, 0.918, 2.534], [3.674, 0.317, 4.149], [8.701, 9.586, 6.958], [3.151, 9.412, 10.626], [9.841, 3.676, 6.27], [6.89, 3.568, 6.196], [6.701, 9.356, 8.642], [5.154, 0.846, 6.504], [6.957, 10.568, 0.519], [5.12, 2.809, 4.329], [2.573, 6.408, 7.995], [0.146, 0.416, 6.436], [5.844, 3.339, 0.948], [6.051, 1.351, 9.239], [7.746, 2.09, 0.075], [6.354, 8.629, 6.215], [9.937, 0.09, 1.97], [0.307, 8.705, 8.095], [1.763, 3.918, 8.347], [7.615, 4.944, 0.076], [8.303, 5.486, 7.584], [0.965, 5.864, 6.041], [2.507, 6.723, 10.68], [9.533, 3.287, 1.41], [7.496, 4.274, 2.875], [0.134, 8.065, 0.012], [2.664, 2.688, 2.709], [9.946, 9.741, 4.372], [0.078, 3.487, 3.586], [8.871, 1.753, 4.848], [5.063, 5.801, 0.068], [3.859, 7.713, 5.262], [6.693, 3.842, 8.77], [10.666, 5.8, 8.395], [3.189, 7.441, 2.244], [9.434, 7.208, 6.139], [3.259, 1.802, 7.899], [3.081, 9.179, 7.769], [1.775, 2.949, 5.576], [5.302, 5.902, 3.385], [1.981, 3.991, 0.043], [8.713, 7.599, 9.279]], "Ti": [[7.538, 9.223, 10.373], [10.117, 5.592, 6.629], [1.842, 8.031, 7.326], [5.579, 7.523, 4.834], [10.561, 4.708, 1.943], [10.361, 9.642, 6.138], [5.376, 1.039, 4.302]]}}, "run_times": ["melt and quench on the learned potential PET-MAD-S 1.6 (with VASP's single points, to correct its pressure), 6 runs (99 to 102 atoms): 4,678 to 15,203 s each on 4 vCPUs (AMD EPYC, Intel Xeon).", "r²SCAN+rVV10 relaxation in VASP, 6 runs (99 to 102 atoms): 921 to 4,287 s each on 16 vCPUs (AMD EPYC, Intel Xeon).", "r²SCAN response to a field in VASP, 4 runs (99 to 102 atoms): 1,393 to 4,029 s each on 16 vCPUs (AMD EPYC, Intel Xeon).", "r²SCAN+rVV10 force constants in VASP, 4 runs (99 to 102 atoms): 957 to 3,859 s each on 16 vCPUs (AMD EPYC, Intel Xeon).", "r²SCAN+rVV10 elastic constants in VASP, 6 runs (99 to 102 atoms): 1,382 to 5,071 s each on 16 vCPUs (AMD EPYC, Intel Xeon).", "HSE06 levels in VASP, 4 runs (99 to 102 atoms): 281 to 685 s each on 16 vCPUs (AMD EPYC, Intel Xeon).", "r²SCAN optical spectrum in VASP, 4 runs (99 to 102 atoms): 674 to 1,563 s each on 16 vCPUs (AMD EPYC, Intel Xeon)."]}